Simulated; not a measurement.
{"formula": "La5Rh15B4", "space_group": "P4/mmm", "property": "orbital make-up of the electronic states", "method": {"name": "r²SCAN, with Löwdin's projections of the states", "program": "our DFT code", "known_error": "In our tests on 61 crystals, our DFT code and VASP agreed within 0.05 eV on a centre and 1 point on a share nine times in ten, but another choice of orbitals often changes a share by 10 to 60% of itself, and typically moves a centre by 0.1 eV, or by 0.3 for an early metal's d and 0.7 for a metal's p."}, "notes": ["Our DFT code projects the states on free atoms' orbitals, made orthogonal by Löwdin's method, and our own script averages over energy, so counts and shares are approximate.", "A shell's centre is the mean energy of the middle 80% of its filled states, over all its element's atoms, and its marks are the means around their 10% and 90% points. Its count includes its share of the bonds, so a formally empty shell has one too.", "Energies are from the Fermi level, and states are counted down to −12 eV, or −17 for La 5d and B 2p. A shell may have gaps between its marks, so its centre is a mean and needn't be a level. Weight in a distant band can pull a mark far out, and the centre too.", "Densities of states are of both spins, and are converged to about 5%, except beside narrow peaks and in dips. Those at the Fermi level are averaged over about 0.1 eV, so beside a steep edge they take in its tail.", "The rest of the states lies in shells that aren't named, such as most elements' outer s, or in no orbital, as between the atoms. Most metals' empty p shells aren't projected on, so their neighbours' counts and shares take in part of that weight.", "The d shell of La is wide enough to take in part of the neighbours' states, so its weight in the filled states and at the Fermi level can be too high.", "The f shell of La is empty in the free atom, so its count is mixed in from other states, and its weight in the filled states and at the Fermi level depends much on the projection."], "caution": "The crystal's structure or ground state is in some doubt; see the notes after the results.", "structure": {"cell": {"a": 4.26, "c": 20.833}, "sites": [["La", "1a", 0, 0, 0], ["La", "2g", 0, 0, 0.2025], ["La", "2g", 0, 0, 0.4047], ["Rh", "1c", 0.5, 0.5, 0], ["Rh", "2e", 0, 0.5, 0.5], ["Rh", "2h", 0.5, 0.5, 0.2052], ["Rh", "2h", 0.5, 0.5, 0.4104], ["Rh", "4i", 0, 0.5, 0.1016], ["Rh", "4i", 0, 0.5, 0.3034], ["B", "2h", 0.5, 0.5, 0.103], ["B", "2h", 0.5, 0.5, 0.3116]], "relaxed_in": "r²SCAN", "starting_structure": "a calculated one from the Materials Project"}, "values": {"filled_shells": {"La 5d": {"electrons_per_atom": 2.1, "centre_eV": -2.68, "lower_mark_eV": -4.8, "upper_mark_eV": -0.8}, "La 4f": {"electrons_per_atom": 0.3, "centre_eV": -1.9, "lower_mark_eV": -3.8, "upper_mark_eV": -0.8}, "Rh 4d": {"electrons_per_atom": 8.2, "centre_eV": -2.31, "lower_mark_eV": -4.5, "upper_mark_eV": -0.8}, "B 2p": {"electrons_per_atom": 2.4, "centre_eV": -4.15, "lower_mark_eV": -5.7, "upper_mark_eV": -1.3}}, "states_at_the_fermi_level_per_eV_per_atom": 0.76, "mean_states_per_eV_per_atom_in_ranges_from_the_fermi_level": {"−1.5 to 0 eV": 1.19, "−0.3 to 0 eV": 0.77, "0 to 0.3 eV": 0.73, "0 to 1.5 eV": 0.24}, "shares_at_the_fermi_level_percent": {"Rh 4d": 84, "La 5d": 6, "B 2p": 3, "La 4f": 1, "the rest": 7}, "states_at_the_fermi_level_per_eV_per_atom_of_its_element": {"La 5d": 0.2, "La 4f": 0.021, "Rh 4d": 1.02, "B 2p": 0.13}}, "ground_state": {"method": "r²SCAN", "program": "our DFT code", "energy_above_hull_meV_per_atom": 33, "magnetic_order": "ferromagnetic", "kind_of_order_is_decided_in_this_method": false}, "notes_on_the_results": {"notes": ["Within 1.5 eV of the Fermi level the density of states, per eV and atom and averaged over about 0.1 eV, is highest (2.47) at −1.35 eV. Within 1.5 eV of the Fermi level it is lowest (0.054) at +0.90 eV.", "The remaining notes are on the crystal's structure and ground state.", "The magnetic order is undecided, since the lowest states are too close to rank with confidence. DFT often gives a metal weak moments that the real one lacks, so this one's may not be real."]}, "run_times": {"this_property": ["Our DFT code, r²SCAN single point with density of states (24 atoms, 192 k-points, 1,024-point k-mesh for the density of states, spin-polarised): 5.1 min on 16 vCPUs (Intel Xeon)."]}}